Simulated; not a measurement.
{"formula": "C18H16FeNO3Re", "space_group": "P-1", "property": "relaxed structure and formation energy", "method": {"name": "r²SCAN+rVV10", "program": "dft", "known_error": "On molecular and organic crystals with hydrogen in our tests, none with a Hubbard U, it put 14 formation energies 0.1 eV per atom below their measured enthalpies, and made volumes 5% too small, on average. Its competing phases and elements may have used any of our builds. Put on one zero, their energies agreed within 0.13 meV per atom in nine of ten, but about one magnetic run in fifty ended in another state."}, "notes": ["The values with spin–orbit coupling rest on a further run, with no atom moved. All the others leave it out.", "The hull is built from a list of measured and predicted phases of these elements, in the same method. Most of those were relaxed by a learned potential and then loosely by DFT, which in a few left the potential's cell as it was.", "In our tests the cohesive energies of 22 transition metals missed by 0.4 eV per atom on average, and a compound carries its elements' errors in proportion.", "The formation energy leaves out zero-point energy, which matters with so much hydrogen.", "The cohesive energy is relative to free atoms, and not to free molecules.", "An organic compound can lie far above the hull and still keep, since its bonds change only over high barriers.", "The groups are judged by their atoms' distances, and leave out bonds to metals.", "A label such as H1 counts that element's sites, in the structure's order.", "Our list of phases has no other structure of this formula, so none was compared."], "caution": "Some of these results are doubtful; see the notes after them.", "values": {"formation_energy_eV_per_atom": -0.082, "energy_above_hull_meV_per_atom": 268, "cohesive_energy_eV_per_atom": 5.14, "band_gap_eV": 1.48, "gap_is_direct": false, "least_direct_gap_eV": 1.49, "density_g_per_cm3": 2.22, "volume_Å3_per_atom": 10.02, "magnetic_order": "none", "formation_energy_with_spin_orbit_eV_per_atom": -0.081, "band_gap_with_spin_orbit_eV": 1.38, "least_direct_gap_with_spin_orbit_eV": 1.4, "covalent_groups_of_non_metals_per_formula_unit": {"C12H8N": 1, "C5H5": 1, "CH3": 1}, "dimensions_of_bonding": 0, "is_polar": false, "nearest_neighbours_Å": {"H–C": 1.08, "C–C": 1.21, "N–C": 1.34, "Re–O": 1.71, "Fe–C": 2.02}, "neighbours": {"N": "2 C at 1.34 Å (119° apart) and 1 Re at 2.41 Å", "H1, H2, H3, H4, H5, H6, H7, H8, H9, H10, H11, H12, H13, H14, H15 and H16": "1 C at 1.08 to 1.09 Å", "Re": "3 O (2 at 1.71 and 1 at 1.72 Å), 1 C at 2.07 Å and 1 N at 2.41 Å [distorted ReO₃CN trigonal bipyramid]", "Fe": "10 C (1 at 2.02, 4 at 2.03 and 5 at 2.04 Å)", "C1, C2, C6, C9, C12, C14, C16, C17 and C18": "1 H at 1.08 Å, 2 C at 1.42 to 1.44 Å (C–C–C 108°) and 1 Fe at 2.02 to 2.04 Å", "C3": "3 C (2 at 1.40 and 1 at 1.41 Å)", "C4 and C11": "1 H at 1.08 Å, 1 N at 1.34 Å and 1 C at 1.38 Å (N–C–C 123°)", "C5 and C10": "2 C (1 at 1.21 and 1 at 1.40 to 1.41 Å) (176 to 177° apart)", "C7 and C8": "1 H at 1.08 Å and 2 C at 1.38 to 1.40 Å (C–C–C 119°)", "C13": "3 C (1 at 1.40 and 2 at 1.44 Å) and 1 Fe at 2.03 Å", "C15": "3 H at 1.09 Å and 1 Re at 2.07 Å", "O1, O2 and O3": "1 Re at 1.71 to 1.72 Å"}, "lowest_mixture_of_other_formulas": [{"formula": "C", "share_of_atoms": 0.377}, {"formula": "CH4", "space_group": "I-43m", "share_of_atoms": 0.302, "formation_energy_eV_per_atom": -0.258, "structure_is_from": "the Materials Project"}, {"formula": "NH3·H2O", "space_group": "Pbca", "share_of_atoms": 0.175, "formation_energy_eV_per_atom": -0.675}, {"formula": "Fe3O4", "space_group": "Fd-3m", "share_of_atoms": 0.058, "formation_energy_eV_per_atom": -1.677, "structure_is_from": "the Materials Project"}, {"formula": "H2O", "space_group": "R-3", "share_of_atoms": 0.05, "formation_energy_eV_per_atom": -1.067, "structure_is_from": "the Materials Project"}, {"formula": "Re2C", "space_group": "P6_3/mmc", "share_of_atoms": 0.037, "formation_energy_eV_per_atom": -0.104, "structure_is_from": "the Materials Project"}], "energy_above_that_mixture_meV_per_atom": 268}, "structure": {"cell": {"a": 5.85, "b": 11.445, "c": 13.473, "alpha": 69.09, "beta": 75.63, "gamma": 74.98}, "sites": [["N", "2i", 0.1011, 0.1405, 0.366], ["H", "2i", 0.0014, 0.4616, 0.7628], ["H", "2i", 0.1057, 0.8641, 0.0065], ["H", "2i", 0.1191, 0.4117, 0.0867], ["H", "2i", 0.2384, 0.6299, 0.9831], ["H", "2i", 0.1943, 0.7329, 0.6911], ["H", "2i", 0.2696, 0.8325, 0.3801], ["H", "2i", 0.2332, 0.5369, 0.3992], ["H", "2i", 0.2628, 0.4266, 0.5297], ["H", "2i", 0.314, 0.541, 0.8304], ["H", "2i", 0.3286, 0.0317, 0.0525], ["H", "2i", 0.3321, 0.8877, 0.7419], ["H", "2i", 0.2997, 0.6468, 0.1361], ["H", "2i", 0.381, 1, 0.4244], ["H", "2i", 0.3695, 0.8431, 0.1832], ["H", "2i", 0.4679, 0.2036, 0.1088], ["H", "2i", 0.5149, 0.4338, 0.4233], ["Re", "2i", 0.223, 0.3038, 0.4038], ["Fe", "2i", 0.2405, 0.2886, 0.9284], ["C", "2i", -0.0047, 0.1793, 0.0233], ["C", "2i", 0.0735, 0.6963, 0.9655], ["C", "2i", 0.0393, 0.0411, 0.6878], ["C", "2i", 0.0955, 0.8299, 0.6782], ["C", "2i", 0.1117, 0.13, 0.7181], ["C", "2i", 0.1151, 0.3259, 0.0714], ["C", "2i", 0.1642, 0.928, 0.3607], ["C", "2i", 0.1719, 0.9163, 0.706], ["C", "2i", 0.1752, 0.4087, 0.7817], ["C", "2i", 0.182, 0.2025, 0.7459], ["C", "2i", 0.2268, 0.0213, 0.3858], ["C", "2i", 0.2263, 0.1245, 0.0536], ["C", "2i", 0.2801, 0.282, 0.7761], ["C", "2i", 0.2999, 0.2151, 0.0835], ["C", "2i", 0.3199, 0.4417, 0.443], ["C", "2i", 0.34, 0.4504, 0.8175], ["C", "2i", 0.4548, 0.6489, 0.1647], ["C", "2i", 0.491, 0.7533, 0.1886], ["O", "2i", 0.081, 0.6596, 0.5545], ["O", "2i", 0.3283, 0.3505, 0.2673], ["O", "2i", 0.3899, 0.1734, 0.4823]], "relaxed_in": "r²SCAN+rVV10", "before_relaxation": {"source": "a measured one from the Crystallography Open Database", "space_group": "P-1", "cell": {"a": 5.981, "b": 11.495, "c": 13.719, "alpha": 68.94, "beta": 77.44, "gamma": 75.59}, "sites": [["N", "2i", 0.0961, 0.1408, 0.3662], ["H", "2i", 0.0326, 0.4431, 0.7667], ["H", "2i", 0.0807, 0.8568, 0.0027], ["H", "2i", 0.1392, 0.3904, 0.0849], ["H", "2i", 0.182, 0.6473, 0.9781], ["H", "2i", 0.188, 0.743, 0.691], ["H", "2i", 0.2371, 0.8482, 0.3703], ["H", "2i", 0.252, 0.5187, 0.4108], ["H", "2i", 0.2904, 0.4172, 0.5245], ["H", "2i", 0.3085, 0.528, 0.8269], ["H", "2i", 0.3165, 0.0392, 0.0492], ["H", "2i", 0.3156, 0.8861, 0.7393], ["H", "2i", 0.326, 0.6386, 0.1402], ["H", "2i", 0.3507, 0.9969, 0.4168], ["H", "2i", 0.3719, 0.8271, 0.1809], ["H", "2i", 0.4558, 0.195, 0.108], ["H", "2i", 0.4997, 0.427, 0.4284], ["Re", "2i", 0.2231, 0.2995, 0.4073], ["Fe", "2i", 0.258, 0.2829, 0.9291], ["C", "2i", 0.0148, 0.1783, 0.022], ["C", "2i", 0.0398, 0.7056, 0.9645], ["C", "2i", 0.0527, 0.0334, 0.6918], ["C", "2i", 0.1002, 0.8268, 0.6789], ["C", "2i", 0.1295, 0.123, 0.7232], ["C", "2i", 0.1363, 0.3157, 0.0709], ["C", "2i", 0.1482, 0.9319, 0.3566], ["C", "2i", 0.1768, 0.9118, 0.708], ["C", "2i", 0.1835, 0.4002, 0.784], ["C", "2i", 0.199, 0.1928, 0.7505], ["C", "2i", 0.2145, 0.0211, 0.3839], ["C", "2i", 0.234, 0.1207, 0.0506], ["C", "2i", 0.2948, 0.2757, 0.7803], ["C", "2i", 0.3122, 0.2081, 0.0831], ["C", "2i", 0.3306, 0.4334, 0.4482], ["C", "2i", 0.3372, 0.4472, 0.8178], ["C", "2i", 0.4582, 0.6459, 0.1639], ["C", "2i", 0.4838, 0.751, 0.1867], ["O", "2i", 0.0677, 0.6613, 0.5523], ["O", "2i", 0.3215, 0.3503, 0.2741], ["O", "2i", 0.3868, 0.168, 0.4846]]}}, "measured": ["Measured at 173 K: a = 5.981 Å, b = 11.495 Å, c = 13.719 Å, α = 68.94°, β = 77.44° and γ = 75.59° (Santos et al., Journal of the Chemical Society, Dalton Transactions, 2000; COD 7009951). The relaxed volume is 5.0% smaller. In the measured cell, the relaxed fractional coordinates put every atom but H within 0.21 Å of its measured place, and every H within 0.36 Å. A measured place of H is often rough, above all where it was found with X-rays, which hardly see H and put it too near the atom that it is bonded to."], "notes_on_the_results": {"notes": ["DFT reaches this structure both by itself and after a learned potential has taken the relaxation's first steps. No distortion of lower symmetry was looked for, except any that an order of spins or orbitals brings, so the crystal may be unstable against one.", "Its volume ends 5% smaller than in the measured structure from which it began. The calculation leaves out thermal and zero-point expansion.", "The strongest bonds, judged by their lengths, form separate ReFeC₁₈O₃NH₁₆ groups, and the shortest contact between those is H–O at 2.23 Å. Between atoms other than H it is C–O at 3.10 Å.", "The formation energy is relative to N₂ molecules, H₂ molecules, hcp Re, ferromagnetic bcc Fe, graphite and O₂ molecules.", "No moments survive from a start with parallel spins.", "The band gap is indirect, from the zone-boundary point k = (0, 0.5, 0.5) to the zone-boundary point k = (0.5, 0, 0.5). The least direct gap lies at the zone-boundary point k = (0.5, 0, 0.5). Here k is in the reciprocal axes of the conventional cell.", "In our tests on crystals of molecules, so narrow a gap in r²SCAN+rVV10 was typically 40 to 50% narrower than HSE06's."]}, "run_times": {"relaxation_and_ground_state": ["The learned potential PET-OMat, first guess at the structure, which DFT may not use (80 atoms): 58 s on 4 vCPUs (Intel Xeon).", "r²SCAN+rVV10 single point, 3 runs (80 atoms, 12 k-points): from 22 s to 47 s (spin-polarised) on 16 vCPUs (Intel Xeon), summing to 99 s.", "r²SCAN+rVV10 relaxation, 4 runs (80 atoms): from 23 s (12 k-points, 2 steps) to 79 s (64 k-points, 2 steps) on 16 vCPUs, summing to 3.5 min.", "r²SCAN+rVV10 single point with band energies, 3 runs (80 atoms, 12 k-points): from 25 s (bands at 15 k-points) to 79 s (bands at 60 k-points) on 16 vCPUs (Intel Xeon), summing to 2.5 min.", "r²SCAN+rVV10+SOC single point with band energies (80 atoms, 12 k-points, bands at 10 k-points): 44 s on 16 vCPUs (Intel Xeon).", "Together these used 2.3 vCPU-hours."]}}